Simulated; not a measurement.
{"formula": "Al4Cr2O9", "space_group": "P-3c1", "property": "lattice thermal conductivity", "of": {"temperature_K": 600}, "method": {"name": "the phonons' Boltzmann equation with three-phonon, four-phonon and isotope scattering but none by spins, and wave-like tunnelling between branches, on forces from r²SCAN+U", "program": "The DFT code, phono3py 4.13 and FourPhonon 1.3, with our own scripts for the force constants", "known_error": "In our test of r²SCAN near 300 K on 44 crystals that are bonded in three dimensions, it lay typically 13% above single crystals' measured values and 50% above polycrystals', and one in ten was off by a factor of 2. None of those was a metal or a magnet, or held hydrogen."}, "notes": ["The conductivity is a mean over directions, for the perfect lattice as it is at 0 K, whether or not that survives to this temperature.", "The force constants were fitted to the forces in 24 randomly displaced supercells, with Born charges found by perturbation theory with PBEsol+U, on the crystal as relaxed in that, with a U of 2.8 eV on Cr.", "The strongest bonds set the cubic forces' share, which says little of a loosely held atom.", "The carriers' medians are weighted by the heat that each mode carries, and that of the free path needn't be the product of the other two. These medians follow whichever modes still carry the heat, so more scattering can raise them.", "Branches are counted from the lowest at each wavevector.", "The phonons' mesh has 147 wavevectors, and a listed mode's share of the heat is that of all its equivalent wavevectors together. The modes nearest Γ also stand for the longer waves that the mesh misses, so their shares, and those of the lowest frequencies, depend on the mesh.", "Tunnelling between branches is in the conductivity, and is left out of the shares of the heat and of the medians.", "The crystal is taken as perfectly ordered, and any mixing of its elements on one kind of site, as in a solid solution, would usually lower the conductivity, and greatly if their masses differ widely.", "An element's sites are numbered in the order in which the structure lists them.", "The heat capacity and the diffusivity too are the vibrations' alone.", "Wavevectors q are in the reciprocal axes of the conventional cell.", "The remaining notes are on the crystal's structure and ground state.", "In our tests on oxides, the gap in r²SCAN with a U missed measured ones by 0.5 eV on average, and was about as often too wide as too narrow.", "r²SCAN+U can choose the wrong magnetic order, or give one to a crystal that really has none."], "structure": {"cell": {"a": 4.843, "c": 13.16}, "sites": [["Al", "4d", "1/3", "2/3", 0.019], ["Al", "4d", "1/3", "2/3", 0.3176], ["Cr", "4c", 0, 0, 0.1505], ["O", "6f", 0.3191, 0, 0.25], ["O", "12g", 0.0279, 0.3724, 0.9179]], "relaxed_in": "r²SCAN+U (U = 1 eV on Cr)", "starting_structure": "a calculated one from the Alexandria database"}, "values": {"conductivity_W_per_m_K": 12, "conductivity_by_axis_W_per_m_K": {"a": 12, "b": 12, "c": 12}, "isotopically_pure_conductivity_W_per_m_K": 12, "conductivity_in_100_nm_grains_W_per_m_K": 8.4, "conductivity_by_axis_within_one_100_nm_grain_W_per_m_K": {"a": 8.7, "b": 8.7, "c": 7.9}, "frequency_below_which_heat_is_carried_in_100_nm_grains_cm-1": {"50%": 145, "90%": 355}, "percent_of_heat_by_the_lowest_three_branches_in_100_nm_grains": 49, "lattice_thermal_diffusivity_mm2_per_s": 2.9, "isochoric_heat_capacity_MJ_per_m3_K": 4.14, "heat_carriers": {"median_free_path_nm": 30, "median_speed_km_per_s": 5.6, "median_lifetime_ps": 5.0, "percent_of_heat_capacity_that_carries_half_the_heat": 0.62}, "frequency_below_which_heat_is_carried_cm-1": {"50%": 120, "90%": 305}, "percent_of_heat_by_frequency_cm-1": {"0 to 100": 35, "100 to 150": 29, "150 to 200": 14, "200 to 250": 9, "250 to 300": 3, "300 to 350": 3, "350 to 400": 3, "over 400": 5}, "percent_of_heat_by_branch": {"1": 17, "2": 23, "3": 20, "4": 8, "5": 8, "6": 4, "7 to 90": 20}, "modes_that_carry_the_most_heat": [{"branch": 3, "at": "q = (1/7, 0, 0)", "equivalent_wavevectors": 6, "frequency_cm-1": 114, "speed_km_per_s": 9.8, "lifetime_ps": 7.1, "percent_of_heat": 7.9}, {"branch": 3, "at": "q = (0, 0, 1/3)", "equivalent_wavevectors": 2, "frequency_cm-1": 84, "speed_km_per_s": 9.7, "lifetime_ps": 25, "percent_of_heat": 7.3}, {"branch": 1, "at": "q = (0, 1/7, 1/3)", "equivalent_wavevectors": 6, "frequency_cm-1": 83, "speed_km_per_s": 5.6, "lifetime_ps": 23, "percent_of_heat": 6.8}, {"branch": 2, "at": "q = (1/7, 0, 0)", "equivalent_wavevectors": 6, "frequency_cm-1": 66, "speed_km_per_s": 5.8, "lifetime_ps": 14, "percent_of_heat": 5.7}, {"branch": 2, "at": "q = (1/7, 0, 1/3)", "equivalent_wavevectors": 6, "frequency_cm-1": 82, "speed_km_per_s": 5.6, "lifetime_ps": 14, "percent_of_heat": 4.1}, {"branch": 2, "at": "q = (0, 1/7, 1/3)", "equivalent_wavevectors": 6, "frequency_cm-1": 84, "speed_km_per_s": 5.8, "lifetime_ps": 12, "percent_of_heat": 3.8}, {"branch": 5, "at": "q = (1/7, 0, 1/3)", "equivalent_wavevectors": 6, "frequency_cm-1": 141, "speed_km_per_s": 9.4, "lifetime_ps": 4.3, "percent_of_heat": 3.5}, {"branch": 1, "at": "q = (1/7, 0, 0)", "equivalent_wavevectors": 6, "frequency_cm-1": 66, "speed_km_per_s": 5.7, "lifetime_ps": 7.3, "percent_of_heat": 2.8}], "heat_capacity_weighted_anharmonic_linewidth_percent_of_frequency": 1.6, "cubic_forces_at_classical_thermal_displacements_percent_of_harmonic": 16, "four_phonon_percent_of_heat_carrying_phonons_scattering": 5, "tunnelling_percent_of_conductivity": 10}, "ground_state": {"method": "r²SCAN+U", "program": "dft", "energy_above_hull_meV_per_atom": 16, "magnetic_order": "antiferromagnetic"}, "notes_on_the_results": {"notes": ["The forces are those of the antiferromagnetic state that was calculated, at 0 K. Its spins then have less symmetry than the crystal, so the fit averages the force constants over their domains, and misses the harmonic forces by 0.5%. Heat that the spins carry is left out, and so is their scattering of phonons. That scattering would lower the lattice's part, above all where the spins are disordered. In our test at 300 K, MnF₂, MnO and MnTe, and NiO and Fe₂O₃ with a U, came out at 0.7 to 1.4 times their measured conductivities, but Cr₂O₃ at 3.4 times.", "The conductivity would be 5% higher without four-phonon scattering, and unchanged in the relaxation-time approximation.", "Our own correction for the longest sound waves, which phono3py's mesh samples poorly, gives 17% of the conductivity.", "The grains' walls are taken to scatter every phonon. The conductivity in grains includes 1.2 W/(m K) of tunnelling, which was calculated again with the walls' scattering added to the modes' widths. The values by axis within one grain include tunnelling.", "Tunnelling isn't calculated again for the mean values without four-phonon scattering and with one isotope of each element, but is held at 1.2 W/(m K).", "By the fitted force constants, the lowest optical mode at Γ is 138 cm⁻¹, moving the atoms mostly perpendicular to c, with 37% of its kinetic energy on Cr, 35% on O (22% on O1 and 13% on O2) and 28% on Al (27% on Al2); and the lowest mode of the waves that double the cell, at A, is 74 cm⁻¹, moving the atoms mostly perpendicular to c, with 39% of its kinetic energy on O (26% on O2 and 13% on O1), 31% on Al (16% on Al2 and 15% on Al1) and 30% on Cr. A mode can be low because its atoms are heavy, so these shares needn't show which atom is held most loosely.", "A separate calculation of its harmonic spectrum, by frozen waves, found no imaginary mode at its own wavevectors."]}, "run_times": {"this_property": ["Drawing of randomly displaced supercells: 5 s on 4 vCPUs (Intel Xeon).", "r²SCAN+U single point, 28 runs (spin-polarised): from 31 s (180 atoms, 2 k-points) to 2.4 min (300 atoms, 4 k-points) on 16 vCPUs (AMD EPYC), summing to 33 min.", "PBEsol+U single point, 2 runs (60 atoms, spin-polarised): 13 s (24 k-points) and 22 s (72 k-points) on 16 vCPUs (AMD EPYC).", "PBEsol+U relaxation (60 atoms, 24 k-points, spin-polarised, 5 steps): 17 s on 16 vCPUs (AMD EPYC).", "PBEsol+U single point with band energies, 2 runs (60 atoms, 72 k-points, spin-polarised): 50 s (bands at 49 k-points) and 59 s (bands at 74 k-points) on 16 vCPUs (AMD EPYC).", "PBEsol+U DFPT permittivity and Born charges with their ground state (60 atoms, 24 k-points, further k-points of its own for the field's response, spin-polarised): 67 s on 16 vCPUs (AMD EPYC).", "phono3py and FourPhonon, phonon Boltzmann transport with three-phonon scattering and randomly sampled four-phonon processes, after a fit of force constants to given forces (30 atoms, 147 three-phonon q-points): 4.0 min on 16 vCPUs (AMD EPYC).", "Together these used 11 vCPU-hours."]}}